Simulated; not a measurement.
{"formula": "Ca2FePt3Ge4", "space_group": "P-4m2", "property": "magnetic ground state among collinear orders", "method": {"name": "r²SCAN", "program": "dft", "known_error": "On metals of V to Ni other than oxides and halides in our tests, it told rightly whether a magnet has a net moment or is an antiferromagnet in 82 of 96, made strong magnets' net moments 14% too large on average, and gave moments to 13 of 22 that have no magnetic order. Its competing phases and elements may have used any of our builds. Put on one zero, their energies agreed within 0.13 meV per atom in nine of ten, but about one magnetic run in fifty ended in another state."}, "notes": ["The moments are spins alone, and a site's is that within a sphere whose radius is about 0.4 of its atom's shortest bond.", "The values with spin–orbit coupling rest on a further run, with no atom moved and the spins started along c. All the others leave it out.", "r²SCAN puts the magnetic metals Cr, Fe and Co too low in energy beside many of their compounds, so one that has been made can seem unstable, most of all where that element is among its competing phases.", "Plain r²SCAN's moments in the antiferromagnetic metals that we tested were about right where the measured ones are large, but 1 to 2 μB too high where those are about 2 μB or less. Plain r²SCAN also gives moments, small or large, to many metals that have no magnetic order."], "caution": "Some of these results are doubtful; see the notes after them.", "structure": {"cell": {"a": 4.214, "c": 10.408}, "sites": [["Ca", "2g", 0, 0.5, 0.2478], ["Fe", "1a", 0, 0, 0], ["Pt", "1b", 0.5, 0.5, 0], ["Pt", "2g", 0, 0.5, 0.63], ["Ge", "1c", 0.5, 0.5, 0.5], ["Ge", "1d", 0, 0, 0.5], ["Ge", "2g", 0, 0.5, 0.8702]], "relaxed_in": "r²SCAN", "starting_structure": "a calculated one from the Alexandria database"}, "values": {"magnetic_order": "antiferromagnetic", "kind_of_order_is_decided_in_this_method": true, "net_moment_μB_per_formula_unit": 0.0, "site_moments_μB": {"Fe": [2.85, -2.85]}, "with_spin_orbit": {"sizes_of_spin_moments_μB": {"Fe": 2.84}}, "without_it_on_the_same_k_points": {"sizes_of_spin_moments_μB": {"Fe": 2.84}}, "list_of_orders": [{"order": "spins opposed in all of the Fe–Fe pairs at 4.23 Å and half at 10.33 Å", "energy_meV_per_magnetic_atom": -61}, {"order": "the ground state's order (spins opposed in all of the Fe–Fe pairs at 4.23 Å and none at 10.33 Å)", "energy_meV_per_magnetic_atom": -49}, {"order": "spins opposed in all of the Fe–Fe pairs at 4.23 Å and all at 10.33 Å", "energy_meV_per_magnetic_atom": -47}, {"order": "spins opposed in half of the Fe–Fe pairs at 4.23 Å and none at 10.33 Å", "energy_meV_per_magnetic_atom": -25}, {"order": "parallel spins", "energy_meV_per_magnetic_atom": 0}]}, "ground_state": {"method": "r²SCAN", "program": "dft", "energy_above_hull_meV_per_atom": 38}, "notes_on_the_results": {"notes": ["By their coarse meshes of k-points, the list's energies can be several meV off.", "Spins are opposed in all of the Fe–Fe pairs at 4.21 Å and in none at 5.96 Å. The spins form alternating (110) layers, 3.0 Å apart.", "This is the lowest state found from eight collinear starts. The list's distances and energies, per Fe, are from rougher runs with fewer k-points, on the structure relaxed from parallel spins. With the two compared states relaxed and with the full k-points, this state lies 65 meV per Fe below parallel spins. The order that is lowest in the list ends 2.1 meV per Fe above this one. The list leaves out further states, from −21 up."]}}